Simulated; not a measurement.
{"formula": "C8H8Cl2O6", "space_group": "P2_1/c", "property": "relaxed structure and formation energy", "method": {"name": "r²SCAN+rVV10", "program": "dft", "known_error": "On molecular and organic crystals with hydrogen in our tests, none with a Hubbard U, it put 14 formation energies 0.1 eV per atom below their measured enthalpies, and made volumes 5% too small, on average. Its competing phases and elements may have used any of our builds. Put on one zero, their energies agreed within 0.13 meV per atom in nine of ten, but about one magnetic run in fifty ended in another state."}, "notes": ["The hull is built from a list of measured and predicted phases of these elements, in the same method. Most of those were relaxed by a learned potential and then loosely by DFT, which in a few left the potential's cell as it was.", "The formation energy leaves out zero-point energy, which matters with so much hydrogen.", "The cohesive energy is relative to free atoms, and not to free molecules.", "An organic compound can lie far above the hull and still keep, since its bonds change only over high barriers.", "The groups are judged by their atoms' distances, and leave out bonds to metals.", "A label such as C1 counts that element's sites, in the structure's order.", "The formation energy is relative to graphite, H₂ molecules, O₂ molecules and Cl₂ molecules.", "Our list of phases has no other structure of this formula, so none was compared.", "In a crystal of molecules, the gap in r²SCAN+rVV10 was typically 35 to 45% narrower than by G₀W₀ in our tests."], "values": {"formation_energy_eV_per_atom": -0.641, "energy_above_hull_meV_per_atom": 159, "cohesive_energy_eV_per_atom": 4.81, "band_gap_eV": 3.05, "gap_is_direct": true, "least_direct_gap_eV": 3.05, "density_g_per_cm3": 1.83, "volume_Å3_per_atom": 10.27, "magnetic_order": "none", "covalent_groups_of_non_metals_per_formula_unit": {"C8H4Cl2O4": 1, "H2O": 2}, "dimensions_of_bonding": 0, "is_polar": false, "nearest_neighbours_Å": {"H–O": 0.97, "C–H": 1.08, "C–O": 1.23, "C–C": 1.39, "C–Cl": 1.73}, "neighbours": {"C1": "1 H at 1.08 Å and 2 C at 1.39 Å (C–C–C 121°)", "C2": "2 C at 1.39 and 1.40 Å (120° apart) and 1 Cl at 1.73 Å", "C3": "3 C (1 at 1.39, 1 at 1.40 and 1 at 1.49 Å)", "C4": "2 O at 1.23 and 1.31 Å (123° apart) and 1 C at 1.49 Å", "H1": "1 C at 1.08 Å", "H2": "1 O at 1.05 Å, facing 1 O at 1.46 Å (O–H···O 177°)", "H3 and H4": "1 O at 0.97 Å, facing 1 O at 1.86 to 1.87 Å (O–H···O 157 to 162°)", "O1": "1 H at 1.05 Å and 1 C at 1.31 Å", "O2": "1 C at 1.23 Å", "O3": "2 H at 0.97 Å (107° apart)", "Cl": "1 C at 1.73 Å"}, "lowest_mixture_of_other_formulas": [{"formula": "(H3O)Cl", "space_group": "R3m", "share_of_atoms": 0.312, "formation_energy_eV_per_atom": -0.969, "structure_is_from": "the Materials Project"}, {"formula": "C", "share_of_atoms": 0.271}, {"formula": "(H3O)Cl·2H2O", "space_group": "Cc", "share_of_atoms": 0.229, "formation_energy_eV_per_atom": -1.036, "structure_is_from": "the Materials Project"}, {"formula": "CO2", "space_group": "Pa-3", "share_of_atoms": 0.188, "formation_energy_eV_per_atom": -1.384, "structure_is_from": "the Materials Project"}], "energy_above_that_mixture_meV_per_atom": 159}, "measured": ["Measured at 150 K: a = 10.684 Å, b = 7.238 Å, c = 6.859 Å and β = 92.85° (Du et al., Zeitschrift für Kristallographie - New Crystal Structures, 2019; COD 8106004). The relaxed volume is 6.9% smaller. In the measured cell, the relaxed fractional coordinates put every atom but H within 0.10 Å of its measured place, and every H within 0.30 Å. A measured place of H is often rough, above all where it was found with X-rays, which hardly see H and put it too near the atom that it is bonded to.", "Measured: volume 11.04 Å³/atom (150 K, diffraction)."], "structure": {"cell": {"a": 10.479, "b": 7.113, "c": 6.621, "beta": 92.67}, "sites": [["C", "4e", 0.0421, 0.1814, 0.4722], ["C", "4e", 0.0855, 0.6491, 0.994], ["C", "4e", 0.1297, 0.0342, 0.4658], ["C", "4e", 0.2659, 0.0814, 0.435], ["H", "4e", 0.0754, 0.1762, 0.9527], ["H", "4e", 0.3787, 0.2318, 0.8289], ["H", "4e", 0.4255, 0.7186, 0.145], ["H", "4e", 0.4585, 0.6216, 0.8016], ["O", "4e", 0.2813, 0.2395, 0.3391], ["O", "4e", 0.3552, 0.5184, 0.9965], ["O", "4e", 0.4864, 0.6822, 0.6796], ["Cl", "4e", 0.1837, 0.6561, 0.4819]], "relaxed_in": "r²SCAN+rVV10", "before_relaxation": {"source": "a measured one from the Crystallography Open Database", "space_group": "P2_1/c", "cell": {"a": 10.684, "b": 7.238, "c": 6.859, "beta": 92.85}, "sites": [["C", "4e", 0.0428, 0.1776, 0.4737], ["C", "4e", 0.0824, 0.6478, 0.9926], ["C", "4e", 0.1274, 0.0313, 0.4657], ["C", "4e", 0.2621, 0.0748, 0.4344], ["H", "4e", 0.0717, 0.1997, 0.9556], ["H", "4e", 0.3534, 0.2465, 0.835], ["H", "4e", 0.436, 0.732, 0.135], ["H", "4e", 0.46, 0.619, 0.768], ["O", "4e", 0.2766, 0.2328, 0.3448], ["O", "4e", 0.3483, 0.5239, 0.989], ["O", "4e", 0.4919, 0.6887, 0.6793], ["Cl", "4e", 0.1771, 0.6581, 0.48]]}}, "notes_on_the_results": {"notes": ["DFT reaches this structure both by itself and after a learned potential has taken the relaxation's first steps. No distortion of lower symmetry was looked for, except any that an order of spins or orbitals brings, so the crystal may be unstable against one.", "Its volume ends 7% smaller than in the measured structure from which it began. The calculation leaves out thermal and zero-point expansion.", "The strongest bonds, judged by their lengths, form separate C₈H₄O₄Cl₂ and H₂O groups, and the shortest contact between those is H–O at 1.46 Å. Between atoms other than H it is O–O at 2.51 Å.", "No moments survive from a start with parallel spins.", "The band gap is direct, at the zone-boundary point k = (0.5, 0, 0). Here k is in the reciprocal axes of the conventional cell."]}, "run_times": {"relaxation_and_ground_state": ["The learned potential PET-MAD, first guess at the structure, which DFT may not use (48 atoms): 28 s on 4 vCPUs (AMD EPYC).", "r²SCAN+rVV10 single point, 2 runs (48 atoms, 24 k-points, spin-polarised): 7 to 9 s each on 16 vCPUs (AMD EPYC).", "r²SCAN+rVV10 relaxation, 3 runs (48 atoms): from 8 s (12 k-points, 11 steps) to 21 s (24 k-points, 12 steps) on 16 vCPUs, summing to 48 s.", "r²SCAN+rVV10 single point with band energies, 2 runs (48 atoms, 24 k-points): 8 s (bands at 17 k-points) and 18 s (bands at 73 k-points) on 16 vCPUs (AMD EPYC).", "Together these used 26 vCPU-minutes."]}}